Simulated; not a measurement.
{"formula": "BiSBr", "space_group": "Pnma", "property": "relaxed structure and formation energy", "method": {"name": "r²SCAN+rVV10", "program": "dft"}, "notes": ["The values with spin–orbit coupling rest on a further run, with no atom moved. All the others leave it out. In our tests on four compounds of Pb, formation energies lay 0.12 eV per atom below measured enthalpies on average without the coupling, and 0.03 below with it.", "The hull is built from a list of measured and predicted phases of these elements, in the same method. Most of those were relaxed by a learned potential and then loosely by DFT, which in a few left the potential's cell as it was.", "Without spin–orbit coupling, which lowers free atoms of Tl, Pb, Bi and Po, the cohesive energy is too high.", "A crystal with this formula and space group has been made, but this one began from another, predicted structure, and needn't have the same arrangement of atoms.", "Without spin–orbit coupling, the gap in r²SCAN+rVV10 of a compound of Pb, Bi or Po can be far wider than the real one, as it is in PbTe and Bi₂Te₃.", "With spin–orbit coupling a gap in r²SCAN+rVV10 is usually too narrow, so it needn't be nearer the real one than the gap without."], "caution": "Some of these results are doubtful; see the notes after them.", "values": {"formation_energy_eV_per_atom": -0.639, "energy_above_hull_meV_per_atom": 16, "cohesive_energy_eV_per_atom": 3.01, "band_gap_eV": 2.19, "gap_is_direct": false, "least_direct_gap_eV": 2.24, "density_g_per_cm3": 6.1, "volume_Å3_per_atom": 29.12, "magnetic_order": "none", "formation_energy_with_spin_orbit_eV_per_atom": -0.53, "band_gap_with_spin_orbit_eV": 1.5, "least_direct_gap_with_spin_orbit_eV": 1.54, "dimensions_of_bonding": 3, "is_polar": false, "nearest_neighbours_Å": {"Bi–S": 2.66, "Bi–Br": 3.03}, "neighbours": {"Bi": "3 S (1 at 2.66 and 2 at 2.73 Å) and 3 Br (2 at 3.03 and 1 at 3.15 Å)", "S": "3 Bi (1 at 2.66 and 2 at 2.73 Å)", "Br": "3 Bi (2 at 3.03 and 1 at 3.15 Å)"}, "shortest_distances_of_other_pairs_Å": {"Bi–Bi": 3.98}, "lowest_mixture_of_other_formulas": [{"formula": "Bi2S3", "space_group": "Pnma", "share_of_atoms": 0.556, "formation_energy_eV_per_atom": -0.454, "structure_is_from": "the Materials Project"}, {"formula": "BiBr3", "space_group": "C2/m", "share_of_atoms": 0.444, "formation_energy_eV_per_atom": -0.814, "structure_is_from": "the Materials Project"}], "energy_above_that_mixture_meV_per_atom": -25}, "measured": ["Measured: band gap 1.88 eV (SbSI type).", "Measured: band gap 1.95 eV (experimental value quoted from Springer Materials).", "Measured: density 6.83 g/cm³ (298 K, X-ray).", "Measured: formation enthalpy -168.2 kJ/mol (powder, 298 K, decomposition pressure measurements).", "Measured: formation enthalpy -168 kJ/mol (give or take 0.02, at 298 K, from decomposition pressures).", "Measured: optical gap 1.96 eV (optical absorption).", "Measured on BiSBr (Pnma): smallest direct gap 2.25 eV (nanostructure, optical absorption).", "Measured on BiSBr (Pnma): smallest direct gap 2.03 eV (film, photothermal deflection spectroscopy).", "Measured on BiSBr (Pnma): smallest direct gap 1.97 eV (nanostructure, diffuse reflectance).", "Measured: volume 26.00 Å³/atom (diffraction)."], "structure": {"cell": {"a": 10.995, "b": 4.104, "c": 7.745}, "sites": [["Bi", "4c", 0.1399, 0.25, 0.0953], ["S", "4c", 0.3996, 0.25, 0.3702], ["Br", "4c", 0.3838, 0.25, 0.8812]], "relaxed_in": "r²SCAN+rVV10", "before_relaxation": {"source": "a calculated one from the Open Quantum Materials Database", "space_group": "Pnma", "cell": {"a": 12.342, "b": 4.14, "c": 7.87}, "sites": [["Bi", "4c", 0.1292, 0.25, 0.0654], ["S", "4c", 0.4206, 0.25, 0.3505], ["Br", "4c", 0.3496, 0.25, 0.8509]]}}, "notes_on_the_results": {"notes": ["DFT reaches this structure both by itself and after a learned potential has taken the relaxation's first steps. No distortion of lower symmetry was looked for, except any that an order of spins or orbitals brings, so the crystal may be unstable against one.", "The crystal's relaxation moved far from the starting structure.", "Through its 3 S and 3 Br, Bi shares edges with 4 Bi, and corners with 4 Bi (Bi–Br–Bi 108°).", "The formation energy is relative to rhombohedral Bi, orthorhombic S₈ and solid Br₂.", "The crystal lies 16 meV per atom above another structure of this formula, one from the Materials Project in space group Pnma too but with its atoms arranged differently. That structure has a formation energy of −0.655 eV per atom and 27.4 Å³ per atom, and is listed with 12 atoms in its primitive cell. On its own mesh of k-points, that structure's gap is 2.3 eV in r²SCAN+rVV10.", "No moments survive from a start with parallel spins.", "The band gap is indirect, from a point near k = (0.5, 0.15, 0.5) to a point near k = (0, 0, 0.22). The least direct gap lies at a point near k = (0.04, 0, 0.21). Here k is in the reciprocal axes of the conventional cell."], "on_the_method": {"known_error": "On compounds with a large volume per atom in our tests, it missed measured formation enthalpies by 0.06 eV per atom and volumes by 1.7% on average. Its competing phases and elements may have used any of our builds. Put on one zero, their energies agreed within 0.13 meV per atom in nine of ten, but about one magnetic run in fifty ended in another state."}}, "run_times": {"relaxation_and_ground_state": ["The learned potential PET-MAD, first guess at the structure, which DFT may not use (12 atoms): 16 s on 4 vCPUs (AMD EPYC).", "r²SCAN+rVV10 single point, 3 runs (12 atoms): from 11 s (24 k-points) to 17 s (30 k-points, spin-polarised) on 4 vCPUs (Intel Xeon), summing to 44 s.", "r²SCAN+rVV10 relaxation, 3 runs (12 atoms): from 20 s (16 k-points, 7 steps) to 32 s (30 k-points, 9 steps) on 4 vCPUs (Intel Xeon), summing to 72 s.", "r²SCAN+rVV10 relaxation (12 atoms, 120 k-points, 2 steps): 10 s on 16 vCPUs (Intel Xeon).", "r²SCAN+rVV10 single point with band energies, 2 runs (12 atoms, 36 k-points): 10 s (bands at 68 k-points) and 12 s (bands at 48 k-points) on 16 vCPUs (Intel Xeon).", "r²SCAN+rVV10 single point with band energies, 2 runs (12 atoms, 36 k-points): 15 s (bands at 16 k-points) and 43 s (bands at 22 k-points) on 4 vCPUs (Intel Xeon).", "r²SCAN+rVV10+SOC single point with band energies, 2 runs (12 atoms, 24 k-points): 10 s (bands at 17 k-points) and 12 s (with a search for the band edges over many further k-points) on 16 vCPUs (Intel Xeon).", "Together these used 27 vCPU-minutes."]}}